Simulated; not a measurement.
{"formula": "RbLiBe2Cl6", "space_group": "R-3", "property": "orbital make-up of the electronic states", "method": {"name": "r²SCAN+rVV10, with Löwdin's projections of the states", "program": "our DFT code", "known_error": "In our tests on 61 crystals, our DFT code and VASP agreed within 0.05 eV on a centre and 1 point on a share nine times in ten, but another choice of orbitals often changes a share by 10 to 60% of itself, and typically moves a centre by 0.1 eV, or by 0.3 for an early metal's d and 0.7 for a metal's p."}, "notes": ["Our DFT code projects the states on free atoms' orbitals, made orthogonal by Löwdin's method, and our own script averages over energy, so counts and shares are approximate.", "A shell's centre is the mean energy of the middle 80% of its filled states, over all its element's atoms, and its marks are the means around their 10% and 90% points. Its count includes its share of the bonds, so a formally empty shell has one too.", "Energies are from the valence-band top, and states are counted down to −17 eV. A shell may have gaps between its marks, so its centre is a mean and needn't be a level. Weight in a distant band can pull a mark far out, and the centre too.", "The shares of the highest filled and the lowest empty state are means over any states that are degenerate with them. Those within 0.3 eV can differ, since a flatter band nearby can outweigh that state.", "These states are calculated without spin–orbit coupling, which would split Rb 4p.", "The remaining notes are on the crystal's structure and ground state.", "The gap of a halide in r²SCAN+rVV10 is typically 25 to 35% too narrow, by our tests."], "caution": "Some of these results are doubtful; see the notes after them.", "values": {"filled_shells": {"Rb 4p": {"electrons_per_atom": 6.0, "centre_eV": -8.04, "lower_mark_eV": -8.1, "upper_mark_eV": -8.0}, "Cl 3p": {"electrons_per_atom": 5.5, "centre_eV": -1.15, "lower_mark_eV": -2.8, "upper_mark_eV": -0.1}}, "shares_within_0.3_eV_of_the_valence_band_top_percent": {"Cl 3p": 99, "the rest": 1}, "shares_within_0.3_eV_of_the_conduction_band_bottom_percent": {"Cl 3p": 4, "the rest": 96}, "shares_of_the_highest_filled_state_percent": {"Cl 3p": 99, "the rest": 1}, "shares_of_the_lowest_empty_state_percent": {"Cl 3p": 1, "the rest": 99}}, "structure": {"cell": {"a": 6.505, "c": 20.875}, "sites": [["Rb", "3a", 0, 0, 0], ["Li", "3b", 0, 0, 0.5], ["Be", "6c", 0, 0, 0.2356], ["Cl", "18f", 0.0137, 0.4036, 0.9062]], "relaxed_in": "r²SCAN+rVV10", "starting_structure": "a calculated one from the Alexandria database"}, "ground_state": {"method": "r²SCAN+rVV10", "program": "our DFT code", "energy_above_hull_meV_per_atom": 75, "magnetic_order": "none"}, "notes_on_the_results": {"notes": ["The highest energy at which Rb 4p holds most of the states is −8.01 eV, and the next band begins 4.50 eV above that.", "The rest of the states lies in shells that aren't named, such as most elements' outer s, or in no orbital, as between the atoms. At the conduction-band bottom it is so large that the named shells are a poor description. Most metals' empty p shells aren't projected on, so their neighbours' counts and shares take in part of that weight."]}, "run_times": {"this_property": ["Our DFT code, r²SCAN+rVV10 single point with density of states (10 atoms, 5×5×5 k-mesh, 10×10×10 k-mesh for the density of states): 14 s on 16 vCPUs (Intel Xeon)."]}}